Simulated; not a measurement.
{"formula": "Cd2O(OH)2", "space_group": "P-3m1", "property": "band gap", "method": {"name": "HSE06, without phonons or spin–orbit coupling, but for the values that name the coupling", "program": "dft", "known_error": "In our tests on 31 oxides and halides of Zn, Cd, Ga, In, Ge, Sn or Sb, HSE06's gap was nearly always narrower than the measured one, by 0.55 eV on average."}, "values": {"band_gap_eV": 2.24, "gap_type": "direct", "valence_top_at": "Γ", "conduction_bottom_at": "Γ", "least_direct_gap_eV": 2.24, "band_gap_with_spin_orbit_eV": 2.21}, "structure": {"cell": {"a": 3.405, "c": 7.59}, "sites": [["Cd", "2d", "1/3", "2/3", 0.1738], ["O", "1a", 0, 0, 0], ["O", "2d", "1/3", "2/3", 0.6737], ["H", "2d", "1/3", "2/3", 0.5467]], "relaxed_in": "r²SCAN+rVV10", "starting_structure": "a calculated one, made by putting other elements into a structure from the Materials Project or the Crystallography Open Database and relaxing it with the learned potential PET-OMat"}, "ground_state": {"method": "r²SCAN+rVV10", "program": "dft", "energy_above_hull_meV_per_atom": 30, "band_gap_eV": 1.25, "magnetic_order": "none"}, "notes_on_the_results": {"notes": ["The gap with spin–orbit coupling is HSE06's, less the 0.03 eV that the coupling takes from the gap in r²SCAN on this structure."]}, "run_times": {"this_property": ["HSE06 single point with band energies (7 atoms, 243 k-points, bands at 4 k-points): 8 s on 16 vCPUs (AMD EPYC).", "r²SCAN single point, 2 runs (7 atoms): 5 s (144 k-points) and 8 s (605 k-points) on 4 vCPUs (Intel Xeon).", "r²SCAN single point with band energies, 2 runs (7 atoms, 144 k-points): 6 s (bands at 4 k-points) and 8 s (bands at 100 k-points) on 4 vCPUs (Intel Xeon).", "r²SCAN+SOC single point with band energies (7 atoms, 144 k-points, with a search for the band edges over many further k-points): 4 s on 16 vCPUs (AMD EPYC).", "Together these used 5.0 vCPU-minutes.", "Of these, the runs added for a study of the band edges with spin–orbit coupling (methods run: r²SCAN, r²SCAN+SOC) used 2.9 vCPU-minutes.", "A calculation may also rest on runs that weren't added for it."]}}